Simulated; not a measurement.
{"formula": "HgIn2Se4", "space_group": "I-4", "property": "the gap and the moments in a hybrid functional", "method": {"name": "a hybrid functional, starting from the crystal as relaxed in r²SCAN+rVV10", "program": "dft", "settings": {"hybrid": "B3LYP"}, "run_in": "B3LYP", "as_run": ["The DFT code calculated the crystal as relaxed in r²SCAN+rVV10, with no atom moved, in B3LYP, which has 20% exact exchange at every range, with parameters fitted to molecules."], "in_general": "Bands and any moments are made self-consistent in the hybrid from the ground state's magnetic order, with atoms held and without spin–orbit coupling. The less a crystal screens, the more exact exchange it needs. In our tests against 125 nonmagnetic solids' measured gaps, HSE06 was mostly nearer where PBE0 gave under 5 eV, which averaged 0.5 too wide. PBE0 was nearer above. Beyond 6.5 eV both fell short. The DFT code gives the levels and the moments, and our own scripts find the band edges among them."}, "notes": ["The DFT code calculated the crystal as relaxed in r²SCAN+rVV10, with no atom moved, in B3LYP, which has 20% exact exchange at every range, with parameters fitted to molecules."], "structure": {"cell": {"a": 5.877, "c": 11.575}, "sites": [["Hg", "2a", 0, 0, 0], ["In", "2b", 0, 0, 0.5], ["In", "2c", 0, 0.5, 0.25], ["Se", "8g", 0.2217, 0.2674, 0.639]], "relaxed_in": "r²SCAN+rVV10", "starting_structure": "a measured one from the Crystallography Open Database"}, "values": {"band_gap_by_B3LYP_in_eV": 1.69}, "notes_on_the_results": {"notes": ["Band gap (B3LYP): 1.69 eV, direct, at Γ. r²SCAN+rVV10's own gap is 1.00 eV, and direct."]}, "run_times": {"this_calculation": ["B3LYP single point (7 atoms, 75 k-points): 52 s on 16 vCPUs (Intel Xeon).", "B3LYP single point with band energies (7 atoms, 75 k-points, bands at 1 k-point): 48 s on 16 vCPUs (Intel Xeon).", "Together these used 27 vCPU-minutes."]}}